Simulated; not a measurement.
{"formula": "Ca2Pd4AlGe3", "space_group": "P-4m2", "property": "orbital make-up of the electronic states", "method": {"name": "r²SCAN, with Löwdin's projections of the states", "program": "our DFT code", "known_error": "In our tests on 61 crystals, our DFT code and VASP agreed within 0.05 eV on a centre and 1 point on a share nine times in ten, but another choice of orbitals often changes a share by 10 to 60% of itself, and typically moves a centre by 0.1 eV, or by 0.3 for an early metal's d and 0.7 for a metal's p."}, "notes": ["Our DFT code projects the states on free atoms' orbitals, made orthogonal by Löwdin's method, and our own script averages over energy, so counts and shares are approximate.", "A shell's centre is the mean energy of the middle 80% of its filled states, over all its element's atoms, and its marks are the means around their 10% and 90% points. Its count includes its share of the bonds, so a formally empty shell has one too.", "Energies are from the Fermi level, and states are counted down to −12 eV, or −17 for Al 3p, Ge 4s and Ge 4p. A shell may have gaps between its marks, so its centre is a mean and needn't be a level. Weight in a distant band can pull a mark far out, and the centre too.", "Densities of states are of both spins, and are converged to about 5%, except beside narrow peaks and in dips. Those at the Fermi level are averaged over about 0.1 eV, so beside a steep edge they take in its tail.", "The rest of the states lies in shells that aren't named, such as most elements' outer s, or in no orbital, as between the atoms. Most metals' empty p shells aren't projected on, so their neighbours' counts and shares take in part of that weight.", "The empty d shell of Ca is projected on for the shares, and not for the counts.", "The d shell of Ca is wide enough to take in part of the neighbours' states, so its weight at the Fermi level can be too high."], "structure": {"cell": {"a": 4.208, "c": 10.518}, "sites": [["Ca", "2g", 0, 0.5, 0.2482], ["Pd", "1a", 0, 0, 0], ["Pd", "1b", 0.5, 0.5, 0], ["Pd", "2g", 0, 0.5, 0.6345], ["Al", "1c", 0.5, 0.5, 0.5], ["Ge", "1d", 0, 0, 0.5], ["Ge", "2g", 0, 0.5, 0.8698]], "relaxed_in": "r²SCAN", "starting_structure": "a calculated one from the Alexandria database"}, "values": {"filled_shells": {"Pd 4d": {"electrons_per_atom": 9.3, "centre_eV": -3.71, "lower_mark_eV": -5.1, "upper_mark_eV": -2.1}, "Al 3p": {"electrons_per_atom": 2.2, "centre_eV": -3.22, "lower_mark_eV": -8.4, "upper_mark_eV": -0.3}, "Ge 4s": {"electrons_per_atom": 1.5, "centre_eV": -8.91, "lower_mark_eV": -10.2, "upper_mark_eV": -2.5}, "Ge 4p": {"electrons_per_atom": 3.1, "centre_eV": -3.2, "lower_mark_eV": -5.6, "upper_mark_eV": -0.4}}, "states_at_the_fermi_level_per_eV_per_atom": 0.48, "mean_states_per_eV_per_atom_in_ranges_from_the_fermi_level": {"−1.5 to 0 eV": 0.45, "−0.3 to 0 eV": 0.56, "0 to 0.3 eV": 0.44, "0 to 1.5 eV": 0.38}, "shares_at_the_fermi_level_percent": {"Ge 4p": 36, "Pd 4d": 25, "Ca 3d": 17, "Al 3p": 10, "Ge 4s": 2, "the rest": 10}, "states_at_the_fermi_level_per_eV_per_atom_of_its_element": {"Ca 3d": 0.41, "Pd 4d": 0.3, "Al 3p": 0.48, "Ge 4s": 0.038, "Ge 4p": 0.57}}, "ground_state": {"method": "r²SCAN", "program": "our DFT code", "energy_above_hull_meV_per_atom": 60, "magnetic_order": "none"}, "notes_on_the_results": {"notes": ["Within 1.5 eV of the Fermi level the density of states, per eV and atom and averaged over about 0.1 eV, is highest (0.60) at −0.35 eV. Within 1.5 eV of the Fermi level it is lowest (0.29) at +1.35 eV."]}, "run_times": {"this_property": ["Our DFT code, r²SCAN single point with density of states, 2 runs (10 atoms, 324 k-points, 1,792-point k-mesh for the density of states): 33 s each on 16 vCPUs (AMD EPYC).", "Of these, the runs added for the analysis of the shells (methods run: r²SCAN) used 8.8 vCPU-minutes.", "Of these, the runs added for the analysis of the Fermi level (methods run: r²SCAN) used 8.8 vCPU-minutes.", "A calculation may also rest on runs that weren't added for it."]}}